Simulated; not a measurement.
{"formula": "V2O5", "space_group": "Pmmn", "property": "relaxed structure and ground state", "method": {"name": "AM05", "program": "VASP 6.6.1", "in_general": "The crystal is relaxed with density functional theory in VASP, a plane-wave PAW code, using AM05, a GGA functional, with spin. DFT starts from a learned potential's guess (PET-MAD or PET-OMat) where that lies near the starting structure, and from the starting structure too where the guess goes far. A few collinear magnetic orders are tried wherever a moment survives, and the relaxation keeps the starting symmetry unless such an order lowers it. All this is at 0 K, for perfectly ordered crystals, without zero-point energy, spin–orbit coupling, a Hubbard U or long-range dispersion forces. VASP gives the energies, forces and stresses, and our own optimiser moves the atoms and the cell, with the stress corrected for the finite cutoff."}, "structure": {"origin_choice": 2, "cell": {"a": 3.543, "b": 11.389, "c": 4.92}, "sites": [["V", "4e", 0.25, 0.101, 0.1081], ["O", "2a", 0.25, 0.25, 1.0022], ["O", "4e", 0.25, 0.105, 0.4271], ["O", "4e", 0.25, 0.5684, 0.991]], "relaxed_in": "AM05", "starting_structure": "a measured one from the Crystallography Open Database", "before_relaxation": {"space_group": "Pmmn", "origin_choice": 2, "cell": {"a": 3.564, "b": 11.512, "c": 4.368}, "sites": [["V", "4e", 0.25, 0.1012, 0.1083], ["O", "2a", 0.25, 0.25, 0.999], ["O", "4e", 0.25, 0.1043, 0.469], ["O", "4e", 0.25, 0.5689, 0.997]]}}, "values": {"volume_Å3_per_atom": 14.18, "density_g_per_cm3": 3.04, "band_gap_eV": 2.1, "least_direct_gap_eV": 2.37, "magnetic_order": "none"}, "measured": ["Measured at 292 K: a = 3.564 Å, b = 11.512 Å and c = 4.368 Å (Enjalbert and Galy, Acta Crystallographica C, 1986; COD 2020756). The relaxed volume is 10.8% larger. In the measured cell, the relaxed fractional coordinates put every atom within 0.19 Å of its measured place."], "notes_on_the_results": {"notes": ["Relaxed V₂O₅: space group Pmmn, 14 atoms in the primitive cell, 14.18 Å³ per atom, 3.04 g/cm³", "Neighbours: V has 5 O (1 at 1.57 and 4 at 1.78 to 2.01 Å) [distorted VO₅ square pyramid]. O1 has 2 V at 1.78 Å (146° apart). O2 has 1 V at 1.57 Å. O3 has 3 V (2 at 1.87 and 1 at 2.01 Å). The shortest V–V distance is 3.09 Å.", "The strongest bonds, judged by their lengths, form layers, and the shortest contact between those is O–O at 3.06 Å.", "Elemental O couldn't be calculated in AM05, so there is no formation energy.", "Magnetism: no moments survive from a start with parallel spins.", "Band gap (AM05): 2.10 eV, indirect, from a point near k = (0.38, 0.39, 0.5) to Γ. The least direct gap is 2.37 eV, at Γ. Here k is in the reciprocal axes of the conventional cell."]}, "run_times": {"this_calculation": ["VASP, AM05 single point (14 atoms, 24 k-points, spin-polarised, light settings): 25 min on 16 vCPUs (AMD EPYC).", "The learned potential PET-OMat, finite-difference Hessian to precondition DFT's relaxation, 2 runs (14 atoms): 10 to 11 s each on 4 vCPUs.", "VASP, AM05 relaxation, 2 runs (14 atoms): 8.7 min (24 k-points, 13 steps) and 13 min (100 k-points, 4 steps) on 16 vCPUs (AMD EPYC).", "VASP, AM05 single point with band energies (14 atoms, 48 k-points, bands at 115 k-points): 5.3 min on 16 vCPUs (AMD EPYC).", "Together these used 14 vCPU-hours."]}}